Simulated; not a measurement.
{"step": "CHCHCHCC* + O* → CCHCHCC* + OH*", "face": "Mo(111)", "about": "Part of a network of reactions for the thermal atomic layer deposition of Mo on itself. The slab was cut from the crystal at rev-vdW-DF2's lattice (a = 3.149 Å), and is 9.7 Å thick, with its lowest 50% of atoms held. In rev-vdW-DF2 its surface energy is 8% above that of the lowest face that was tried, (110). In rev-vdW-DF2's tests of this slab with Cl, CO and an adatom, a finer k-mesh than the energies' moved an energy of adsorption by up to 0.03 eV (1.5%), a wider cell (where the site was the same) by 0.010 eV (0.6%), and more held layers by 0.06 eV (3.7%), where the percentages are of those energies' mean size.", "method": "Plane-wave PAW DFT in our DFT code. rev-vdW-DF2 made the structures and vibrations, from starts that learned potentials proposed, and r²SCAN+rVV10, optB88-vdW and RPBE are single points on those structures. optB88-vdW is close kin to rev-vdW-DF2, so their agreement shows little, and RPBE has no dispersion, so it binds large fragments too weakly. A star marks what is adsorbed. Each fragment is alone in its cell on a clean face, where a film that grows is crowded and rough. Energies are electronic, with no zero-point energy unless they say so. The slab is Mo84, with its lowest 42 atoms held, in a cell of 1.20 nm² by 25 Å, with a dipole correction. Its k-mesh is 2×2 shifted for structures and 3×3 shifted for energies, which are extrapolated from a Gaussian smearing of 0.2 eV. Each energy had a search for lower electronic states. rev-vdW-DF2's also tested for a magnet, and the other methods have spin only where it found one. Wavenumbers are with the slab held still, so by the reduced mass the stretch of a bond to one of its atoms is too low, by up to about half where that atom is much the lighter. Reactants and products are each at their lowest found, and apart, from runs that aren't among those timed here. Atoms count as bonded within 1.22 times the sum of their covalent radii plus 0.1 Å, and hollows of different stacking aren't told apart.", "search": "The learned potential PET-MAD began 18 scans and 40 guesses with the bonds half made, and refined the lowest, which it also tried at 24 other places. Another learned potential climbed from 32 copies of the lowest tops. DFT tried 1 of the lowest paths, and a lower one may exist. Moves between sites and conformers are taken to be faster than the step. One calculator jumped between all these structures, which is the likely cause of any warning on its trajectory's energy.", "known_errors": ["Against 15 barriers of small molecules on Ru, Rh, Ir and NiAl, derived from measurements (three are those of functionals that match molecular beams, one of them RPBE), the mean absolute error was 0.41 eV (46% of the mean size) in rev-vdW-DF2, 0.50 (55%) in r²SCAN+rVV10, 0.35 (39%) in optB88-vdW and 0.16 (18%) in RPBE. On average rev-vdW-DF2 put the 7 from the gas 0.56 eV (77%) too low, the 5 splittings on the surface 0.29 eV (31%) too low and the 3 recombinations 0.28 eV (22%) too high. In rev-vdW-DF2, 29 differences between them of over 0.2 eV (0.87 on average) were 58% off, and 86% had the right sign. So rev-vdW-DF2 missed our pass mark (0.2 eV and 25%, with differences under 50% off and 85% right in sign). RPBE met it. Trends between faces are barely tested. No measured case had a halogen, a precursor or a large ligand, or was on Mo or a silicide.", "A random 162 steps were searched again on PET-MAD alone, about three times as hard and from another seed. In rev-vdW-DF2 its top was over 0.1 eV lower (about 14% of a typical barrier) in 24, and that much higher in 11. Only 10 of the lower ones were converged saddles that lead to the products, and those were at most 0.5 eV lower.", "As a test of the program alone, VASP made r²SCAN+rVV10 single points on the same structures for 1099 steps of smaller fragments without spin. Its barriers differed from our DFT code's by a mean 0.004 eV (0.6% of their mean size), and by at most 0.03."], "outcome": "The top is a saddle that was converged on DFT's forces, with a negative curvature along its mode. DFT relaxations from its two sides gave the structures before and after it. Those could stop at 0.05 eV/Å, so either may be a shelf and no true minimum.", "top_above_the_reactants_eV": {"rev-vdW-DF2": 0.88, "r²SCAN+rVV10": 0.92, "optB88-vdW": 0.93, "RPBE": 0.77, "range": "0.16 eV, 18% of their mean size (0.05 eV without RPBE)"}, "reaction_energy_eV": {"rev-vdW-DF2": 0.59, "r²SCAN+rVV10": 0.61, "optB88-vdW": 0.63, "RPBE": 0.44, "range": "0.19 eV, 33% of their mean size (0.04 eV without RPBE)", "signs": "agree"}, "rates": {"about": "By transition-state theory, at kT/h over the highest in free energy of the top and the two sides, with no tunnelling, diffusion or count of equivalent paths. Where two fragments meet, a constant is per site, and is to be multiplied by both coverages. The adsorbate's atoms vibrate harmonically on a rigid slab, with imaginary modes and those under 50 cm⁻¹ raised to that, which understates the entropy of what is loosely bound.", "°C": [200, 300, 400], "forward": {"rev-vdW-DF2_zero_point_change_to_the_top_eV": -0.14, "rev-vdW-DF2_prefactor_over_the_top_at_300_°C_per_s": "8.6e+12", "log10_rate_constant_per_s": {"rev-vdW-DF2": [5.0, 6.4, 7.5], "r²SCAN+rVV10": [4.5, 6.0, 7.1], "optB88-vdW": [4.4, 5.9, 7.0], "RPBE": [6.2, 7.4, 8.3], "range": [1.8, 1.5, 1.3], "range_without_RPBE": [0.6, 0.5, 0.5]}}, "backward": {"rev-vdW-DF2_zero_point_change_to_the_top_eV": -0.13, "rev-vdW-DF2_prefactor_over_the_top_at_300_°C_per_s": "3.7e+12", "log10_rate_constant_per_s": {"rev-vdW-DF2": [10.9, 11.2, 11.4], "r²SCAN+rVV10": [10.6, 11.0, 11.2], "optB88-vdW": [10.7, 11.0, 11.2], "RPBE": [10.4, 10.8, 11.1], "range": [0.5, 0.4, 0.3], "range_without_RPBE": [0.3, 0.2, 0.2]}}}, "in_rev-vdW-DF2": {"apart": {"CHCHCHCC*": "C to 4 Mo (×2); C to 1 Mo (×2); C to 3 Mo", "O*": "O to 4 Mo", "CCHCHCC*": "C to 4 Mo (×3); C to 1 Mo (×2)", "OH*": "O to 2 Mo"}, "along_the_path": {"before": {"eV_against_the_top_on_the_structures_mesh": -0.77, "parting_C7–H8_Å": 1.11, "forming_H8–O9_Å": 2.21, "bonded": "C to 4 Mo (×2); C to 1 Mo (×2); C to 3 Mo; O to 2 Mo"}, "top": {"eV_against_the_top_on_the_structures_mesh": 0.0, "parting_C7–H8_Å": 1.48, "forming_H8–O9_Å": 1.22, "bonded": "C to 4 Mo (×2); C to 1 Mo (×2); C to 3 Mo; O to 2 Mo"}, "after": {"eV_against_the_top_on_the_structures_mesh": -0.33, "parting_C7–H8_Å": 2.66, "forming_H8–O9_Å": 0.98, "bonded": "C to 4 Mo (×3); C to 1 Mo (×2); O to 2 Mo"}}, "at_the_top": {"bonds_to_the_slab_Å": {"C1–Mo(s)": [2.16, 2.19, 2.23, 2.25], "C2–Mo(s)": [2.27, 2.32, 2.45, 2.54], "C3–Mo(s)": [2.32], "C5–Mo(s)": [2.33], "C7–Mo(s)": [2.17, 2.21, 2.46], "O9–Mo(s)": [2.03, 2.1]}, "own_bonds_Å": {"C1–C2": 1.44, "C2–C3": 1.45, "C3–H4": 1.09, "C3–C5": 1.43, "C5–H6": 1.1, "C5–C7": 1.43, "H8–O9": 1.22}, "bader_charge_e": -3.12, "bader_charges_e": {"C1": -0.9, "C2": -0.51, "C3": -0.15, "H4": 0.04, "C5": -0.13, "H6": 0.04, "C7": -0.84, "H8": 0.42, "O9": -1.1}, "work_function_eV": {"clean": 4.27, "with_it": 4.29}, "d_band_centre_of_the_bonded_atoms_when_clean_eV": -0.15, "largest_move_of_a_slab_atom_Å": 0.14, "wavenumbers_cm-1": "1380i 187 243 267 275 310 316 371 371 407 447 510 515 578 725 762 839 922 1043 1085 1134 1189 1272 1325 1331 3010 3047", "structure_Å": "C1 0.00 0.00 0.51; C2 1.04 -0.96 0.79; C3 2.00 -0.94 1.86; H4 1.93 -0.18 2.65; C5 2.98 -1.98 1.94; H6 3.66 -1.98 2.80; C7 3.09 -2.95 0.90; H8 4.29 -3.78 1.16; O9 5.31 -4.44 1.19; Mo(s) 0.93 -0.12 -1.51; Mo(s) -1.76 0.35 -0.69; Mo(s) 0.07 2.15 0.06; Mo(s) -0.80 -2.05 0.03; Mo(s) 1.67 -2.62 -0.71; Mo(s) 3.46 -0.66 0.08; Mo(s) 2.55 -4.92 0.07; Mo(s) 5.12 -5.49 -0.62; Mo(s) 6.74 -3.52 0.08"}}, "run_times": ["a search for a fragment's poses with the learned potential PET-MAD (92 atoms): 957 s on 16 vCPUs (Intel Xeon).", "a search for a step's saddles with the learned potential PET-MAD (93 atoms): 480 s on 16 vCPUs (AMD EPYC).", "rev-vdW-DF2 search for a saddle and its ends in our DFT code, with the learned potential PET-MAD choosing the steps (93 atoms): 656 s on 16 vCPUs (Intel Xeon).", "rev-vdW-DF2 relaxation of a slab in our DFT code (84 atoms): 71 s on 16 vCPUs (Intel Xeon).", "rev-vdW-DF2 single point on a slab in our DFT code, with a search for lower electronic states, 3 runs (84 to 93 atoms): 55 to 1,052 s each on 16 vCPUs (AMD EPYC, Intel Xeon).", "r²SCAN+rVV10 single point on a slab in our DFT code, with a search for lower electronic states, 2 runs (84 to 93 atoms): 183 to 434 s each on 16 vCPUs (AMD EPYC, Intel Xeon).", "optB88-vdW single point on a slab in our DFT code, with a search for lower electronic states, 2 runs (84 to 93 atoms): 81 to 83 s each on 16 vCPUs (AMD EPYC, Intel Xeon).", "RPBE single point on a slab in our DFT code, with a search for lower electronic states, 2 runs (84 to 93 atoms): 168 to 275 s each on 16 vCPUs (Intel Xeon).", "searches for saddles and their ends with a learned potential, and not DFT (93 atoms): 16 s on one shared H100.", "rev-vdW-DF2 force constants of an adsorbate by finite differences in our DFT code, 2 runs (93 atoms): 589 to 1,093 s each on 16 vCPUs (AMD EPYC, Intel Xeon)."]}